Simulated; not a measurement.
{"step": "SiHI2* → SiI2* + H*", "face": "HfSi(210)", "about": "Part of a network of reactions for the thermal atomic layer deposition of HfSi on itself. The slab was cut from the crystal at rev-vdW-DF2's lattice (a = 6.878, b = 3.778, c = 5.234 Å), and is 6.0 Å thick, with its lowest 42% of atoms held and Si outermost. In rev-vdW-DF2 it had the lowest surface energy of 39 endings of 9 low-index faces that aren't polar, each in its smallest cell, at chemical potentials midway between those of the film's equilibria with its two neighbouring solids. In rev-vdW-DF2's tests of this slab with Cl, CO and an adatom, a finer k-mesh than the energies' moved an energy of adsorption by up to 0.004 eV (0.2%), a wider cell (where the site was the same) by 0.009 eV (0.5%), and more held layers by 0.07 eV (4.1%), where the percentages are of those energies' mean size.", "method": "Plane-wave PAW DFT in our DFT code. rev-vdW-DF2 made the structures and vibrations, from starts that learned potentials proposed, and r²SCAN+rVV10, optB88-vdW and RPBE are single points on those structures. optB88-vdW is close kin to rev-vdW-DF2, so their agreement shows little, and RPBE has no dispersion, so it binds large fragments too weakly. A star marks what is adsorbed. Each fragment is alone in its cell on a clean face, where a film that grows is crowded and rough. Energies are electronic, with no zero-point energy unless they say so. The slab is Hf24Si24, with its lowest 20 atoms held, in a cell of 1.07 nm² by 22.5 Å, with a dipole correction. Its k-mesh is 2×2 shifted for structures and 3×3 for energies, which are extrapolated from a Gaussian smearing of 0.2 eV. Each energy had a search for lower electronic states. rev-vdW-DF2's also tested for a magnet, and the other methods have spin only where it found one. Wavenumbers are with the slab held still, so by the reduced mass the stretch of a bond to one of its atoms is too low, by up to about half where that atom is much the lighter. Reactants and products are each at their lowest found, and apart, from runs that aren't among those timed here. Atoms count as bonded within 1.22 times the sum of their covalent radii plus 0.1 Å, and hollows of different stacking aren't told apart.", "search": "The learned potential PET-MAD began 18 scans and 40 guesses with the bonds half made, and refined the lowest, which it also tried at 24 other places. Another learned potential climbed from 32 copies of the lowest tops. DFT tried 2 of the lowest paths, and a lower one may exist. Moves between sites and conformers are taken to be faster than the step. One calculator jumped between all these structures, which is the likely cause of any warning on its trajectory's energy.", "known_errors": ["Against 15 barriers of small molecules on Ru, Rh, Ir and NiAl, derived from measurements (three are those of functionals that match molecular beams, one of them RPBE), the mean absolute error was 0.41 eV (46% of the mean size) in rev-vdW-DF2, 0.50 (55%) in r²SCAN+rVV10, 0.35 (39%) in optB88-vdW and 0.16 (18%) in RPBE. On average rev-vdW-DF2 put the 7 from the gas 0.56 eV (77%) too low, the 5 splittings on the surface 0.29 eV (31%) too low and the 3 recombinations 0.28 eV (22%) too high. In rev-vdW-DF2, 29 differences between them of over 0.2 eV (0.87 on average) were 58% off, and 86% had the right sign. So rev-vdW-DF2 missed our pass mark (0.2 eV and 25%, with differences under 50% off and 85% right in sign). RPBE met it. Trends between faces are barely tested. No measured case had a halogen, a precursor or a large ligand, or was on Mo or a silicide.", "A random 162 steps were searched again on PET-MAD alone, about three times as hard and from another seed. In rev-vdW-DF2 its top was over 0.1 eV lower (about 14% of a typical barrier) in 24, and that much higher in 11. Only 10 of the lower ones were converged saddles that lead to the products, and those were at most 0.5 eV lower.", "As a test of the program alone, VASP made r²SCAN+rVV10 single points on the same structures for 1099 steps of smaller fragments without spin. Its barriers differed from our DFT code's by a mean 0.004 eV (0.6% of their mean size), and by at most 0.03."], "outcome": "The top is a saddle that was converged on DFT's forces, with a negative curvature along its mode. DFT relaxations from its two sides gave the structures before and after it. Those could stop at 0.05 eV/Å, so either may be a shelf and no true minimum.", "top_above_the_reactants_eV": {"rev-vdW-DF2": 0.49, "r²SCAN+rVV10": 0.55, "optB88-vdW": 0.54, "RPBE": 0.5, "range": "0.06 eV, 12% of their mean size (0.06 eV without RPBE)"}, "reaction_energy_eV": {"rev-vdW-DF2": 0.1, "r²SCAN+rVV10": 0.08, "optB88-vdW": 0.16, "RPBE": 0.11, "range": "0.08 eV, 71% of their mean size (0.08 eV without RPBE)", "signs": "agree"}, "rates": {"about": "By transition-state theory, at kT/h over the highest in free energy of the top and the two sides, with no tunnelling, diffusion or count of equivalent paths. Where two fragments meet, a constant is per site, and is to be multiplied by both coverages. The adsorbate's atoms vibrate harmonically on a rigid slab, with imaginary modes and those under 50 cm⁻¹ raised to that, which understates the entropy of what is loosely bound.", "°C": [200, 300, 400], "forward": {"rev-vdW-DF2_zero_point_change_to_the_top_eV": -0.08, "rev-vdW-DF2_prefactor_over_the_top_at_300_°C_per_s": "1.9e+13", "log10_rate_constant_per_s": {"rev-vdW-DF2": [8.9, 9.7, 10.3], "r²SCAN+rVV10": [8.3, 9.2, 9.9], "optB88-vdW": [8.3, 9.3, 9.9], "RPBE": [8.7, 9.6, 10.2], "range": [0.6, 0.5, 0.4], "range_without_RPBE": [0.6, 0.5, 0.4]}}, "backward": {"rev-vdW-DF2_zero_point_change_to_the_top_eV": -0.07, "rev-vdW-DF2_prefactor_over_the_top_at_300_°C_per_s": "1.5e+13", "log10_rate_constant_per_s": {"rev-vdW-DF2": [9.6, 10.3, 10.8], "r²SCAN+rVV10": [8.8, 9.6, 10.2], "optB88-vdW": [9.7, 10.4, 10.9], "RPBE": [9.6, 10.3, 10.8], "range": [0.9, 0.8, 0.7], "range_without_RPBE": [0.9, 0.8, 0.7]}}}, "in_rev-vdW-DF2": {"apart": {"SiHI2*": "I to 1 Hf (×2); Si to 1 Hf and 1 Si; H to 1 Hf", "H*": "H to 2 Hf", "SiI2*": "I to 1 Hf (×2); Si to 2 Hf and 1 Si"}, "along_the_path": {"before": {"eV_against_the_top_on_the_structures_mesh": -0.47, "parting_Si2–H3_Å": 1.61, "bonded": "I to 1 Hf (×2); Si to 1 Hf and 1 Si; H to 1 Hf"}, "top": {"eV_against_the_top_on_the_structures_mesh": 0.0, "parting_Si2–H3_Å": 2.07, "bonded": "I to 1 Hf (×2); Si to 1 Hf and 1 Si; H to 1 Hf"}, "after": {"eV_against_the_top_on_the_structures_mesh": -0.3, "parting_Si2–H3_Å": 2.83, "bonded": "I to 1 Hf (×2); Si to 2 Hf and 1 Si; H to 2 Hf"}}, "at_the_top": {"bonds_to_the_slab_Å": {"I1–Hf(s)": [2.86], "Si2–Si(s)": [2.4], "Si2–Hf(s)": [2.75], "H3–Hf(s)": [1.97], "I4–Hf(s)": [2.82]}, "own_bonds_Å": {"I1–Si2": 2.94, "Si2–I4": 3.12}, "bader_charge_e": -1.08, "bader_charges_e": {"I1": -0.44, "Si2": 0.24, "H3": -0.41, "I4": -0.47}, "work_function_eV": {"clean": 4.4, "with_it": 4.89}, "d_band_centre_of_the_bonded_atoms_when_clean_eV": 1.4, "largest_move_of_a_slab_atom_Å": 0.2, "wavenumbers_cm-1": "769i 24 26 40 49 95 117 127 169 240 400 1327", "structure_Å": "I1 0.00 0.00 2.55; Si2 1.59 2.32 1.68; H3 0.01 3.37 0.86; I4 4.27 3.64 2.57; Hf(s) 0.33 -0.14 -0.28; Hf(s) 0.95 3.16 -0.86; Si(s) 2.69 1.10 -0.06; Hf(s) 4.31 3.40 -0.23"}}, "run_times": ["a search for a fragment's poses with the learned potential PET-MAD (52 atoms): 266 s on 16 vCPUs (AMD EPYC).", "a search for a step's saddles with the learned potential PET-MAD (52 atoms): 608 s on 16 vCPUs (AMD EPYC).", "rev-vdW-DF2 search for a saddle and its ends in our DFT code, with the learned potential PET-MAD choosing the steps, 2 runs (52 atoms): 509 to 578 s each on 16 vCPUs (Intel Xeon).", "rev-vdW-DF2 relaxation of a slab in our DFT code (48 atoms): 69 s on 16 vCPUs (Intel Xeon).", "rev-vdW-DF2 single point on a slab in our DFT code, with a search for lower electronic states, 3 runs (48 to 52 atoms): 25 to 528 s each on 16 vCPUs (Intel Xeon).", "r²SCAN+rVV10 single point on a slab in our DFT code, with a search for lower electronic states, 2 runs (48 to 52 atoms): 90 to 150 s each on 16 vCPUs (AMD EPYC).", "optB88-vdW single point on a slab in our DFT code, with a search for lower electronic states, 2 runs (48 to 52 atoms): 31 to 50 s each on 16 vCPUs (AMD EPYC).", "RPBE single point on a slab in our DFT code, with a search for lower electronic states, 2 runs (48 to 52 atoms): 24 to 74 s each on 16 vCPUs (AMD EPYC, Intel Xeon).", "searches for saddles and their ends with a learned potential, and not DFT (52 atoms): 15 s on one shared H100.", "rev-vdW-DF2 force constants of an adsorbate by finite differences in our DFT code (52 atoms): 302 s on 16 vCPUs (AMD EPYC)."]}